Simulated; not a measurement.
{"formula": "K3CrNp3S8", "space_group": "R-3m", "property": "electric field gradients and quadrupole couplings", "method": {"name": "r²SCAN+rVV10", "program": "dft", "known_error": "In our tests on 74 crystals, none a known magnet or with a U, 83 quadrupole couplings lay typically 10% from the measured ones, but small ones can be far off, and in four salts with nearly degenerate d orbitals Fe's Mössbauer splittings were mostly 1.6 to 3 times too large."}, "notes": ["The gradients are for atoms at rest. Vzz is the tensor's principal value of largest size. A coupling is the size of eQVzz/h, for the isotope's tabulated quadrupole moment Q (Stone, IAEA, INDC(NDS)-0833, 2021). A site's number counts its element's sites in the structure's order.", "Spin–orbit coupling is left out, which can move the gradients at and beside Np. In our tests it moved some heavy elements' by next to nothing, and Bi's in Bi₂Se₃ by over half.", "The gradients are those of the magnetic state, whose order, uneven filling of the orbitals or slight distortion can give a site a gradient or an asymmetry that the structure's symmetry forbids. Where it makes a site's atoms differ, the largest is given. An NQR line leaves out the hyperfine field of that order, which would split it.", "The remaining notes are on the crystal's structure and ground state.", "A partly filled 5f shell has several states in r²SCAN, and a calculation can end in one that is up to 0.1 eV per atom above the lowest, with another gap and another ranking of the magnetic orders.", "The ground state's moments on neptunium are the spins alone, without the orbital moments that spin–orbit coupling brings. The real moments on neptunium, and their order, may be quite different, or they may vanish.", "r²SCAN puts the filled 5f levels of neptunium too high and the empty ones too low, which can close a gap, and then makes its magnetic order unreliable.", "Without a U, r²SCAN+rVV10 can turn an insulating sulfide or selenide with moments into a metal, as r²SCAN did GaV₄S₈ in our tests, though most such metals had no gap in HSE06 either.", "r²SCAN+rVV10 can give a metal moments that are too large, or that the real one lacks, and can choose the wrong order."], "caution": "Some of these results are doubtful; see the notes after them.", "structure": {"cell": {"a": 7.896, "c": 22.254}, "sites": [["K", "9d", 0.5, 0, 0.5], ["Cr", "3a", 0, 0, 0], ["Np", "9e", 0.5, 0, 0], ["S", "6c", 0, 0, 0.2633], ["S", "18h", 0.1539, 0.8461, 0.0634]], "relaxed_in": "r²SCAN+rVV10", "starting_structure": "a calculated one from the Alexandria database"}, "values": {"sites": {"K": {"Vzz_1e21_V_per_m2": -2.25, "asymmetry": 0.05, "Vzz_axis": "along c", "isotope": "39K", "quadrupole_coupling_size_MHz": 3.28, "highest_NQR_line_MHz": 1.64}, "Cr": {"Vzz_1e21_V_per_m2": -0.9, "asymmetry": 0.0, "isotope": "53Cr", "quadrupole_coupling_size_MHz": 3.28, "highest_NQR_line_MHz": 1.64}, "Np": {"Vzz_1e21_V_per_m2": null}, "S1": {"Vzz_1e21_V_per_m2": 1.0, "asymmetry": 0.0, "isotope": "33S", "quadrupole_coupling_size_MHz": 1.67, "highest_NQR_line_MHz": 0.836}, "S2": {"Vzz_1e21_V_per_m2": 5.6, "asymmetry": 0.1, "isotope": "33S", "quadrupole_coupling_size_MHz": 9.4, "highest_NQR_line_MHz": 4.7}}}, "ground_state": {"method": "r²SCAN+rVV10", "program": "dft", "energy_above_hull_meV_per_atom": 54, "magnetic_order": "ferromagnetic", "kind_of_order_is_decided_in_this_method": false}, "notes_on_the_results": {"notes": ["In 10²¹ V/m², Vzz comes out as +16.7 (asymmetry 0.83) at Np. That isn't given as a value, since the f shell may be partly filled, and this calculation can't be relied on for which of its orbitals are filled.", "Among the atoms of K, Vzz lies along 3 different directions.", "At Cr, S1 and S2, a coarser mesh of k-points may change the gradient by up to a quarter, or by 0.04 × 10²¹ V/m² where it is small.", "Where the asymmetry is near 1, Vzz's sign and axis say little.", "The remaining notes are on the crystal's structure and ground state.", "The magnetic order is undecided, since the lowest states are too close to rank with confidence.", "The Cr ions lie on a symmetry axis and, by a rough count from the net moment, may have their d level partly filled, and no run started from a Jahn–Teller distortion that alternates from ion to ion. So r²SCAN+rVV10 could have missed a gap that needs such a distortion, or an order of the orbitals or charges."]}, "run_times": {"this_property": ["r²SCAN+rVV10 single point with electric field gradients, 2 runs (15 atoms, spin-polarised): 2.3 min (245 k-points) and 3.2 min (448 k-points) on 16 vCPUs (Intel Xeon)."]}}